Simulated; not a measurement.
{"formula": "WAl12", "space_group": "Im-3", "property": "electron–phonon coupling and superconductivity", "method": {"name": "Harmonic phonons and their coupling to the electrons by linear response in PBEsol, with spin–orbit coupling, and then the isotropic Eliashberg equations, with an assumed μ* of 0.13, the conventional value (arXiv:cond-mat/9604124), which we take at the phonons' root mean square energy", "program": "dft", "known_error": "In our tests on 11 heavy superconductors it gave 0.4 to 3.4 times the measured transition temperatures, and typically 0.8 times."}, "notes": ["The mesh of phonons stands for a supercell 13 Å wide. The electrons' smearing of 0.4 eV, with which the phonons were calculated, can hide a weak charge-density wave. For the sums over the Fermi surface, the phonons and their coupling were interpolated onto a much denser mesh.", "A transition temperature of zero means that none was found down to 0.1 K.", "It's in PBEsol since we don't run r²SCAN's linear response with spin–orbit coupling."], "structure": {"cell": {"a": 7.539}, "sites": [["W", "2a", 0, 0, 0], ["Al", "24g", 0, 0.1869, 0.3074]], "relaxed_in": "r²SCAN", "starting_structure": "a calculated one from the Materials Project"}, "values": {"electron_phonon_coupling_lambda": 0.31, "lambda_by_the_element_that_moves": {"W": 0.03, "Al": 0.28}, "three_lowest_branches_share_of_lambda_percent": 14, "most_strongly_coupled_share_of_the_zone_that_gives_half_of_lambda_percent": 44, "superconducting_temperature_K": 0.0, "superconducting_temperature_at_other_mu_star_K": {"0.10": 0.16, "0.16": 0}, "superconducting_temperature_anisotropic_K": 0.0, "sommerfeld_coefficient_with_phonon_enhancement_mJ_per_K2_per_mol_of_formula_units": 12, "states_of_both_spins_at_fermi_level_per_eV_per_atom": 0.3, "plasma_energy_eV": 3.5, "root_mean_square_fermi_speed_1e6_m_per_s": 0.52, "coupling_weighted_logarithmic_mean_phonon_energy_meV": 25, "coupling_weighted_root_mean_square_phonon_energy_meV": 29, "lambda_times_mean_square_phonon_energy_meV2": 260, "phonon_energy_below_which_half_of_lambda_lies_meV": 28, "highest_phonon_energy_meV": 47}, "ground_state": {"method": "r²SCAN", "program": "dft", "energy_above_hull_meV_per_atom": 17, "magnetic_order": "none"}, "notes_on_the_results": {"notes": ["With an eighth of the points on the mesh for the Fermi surface, λ comes out within 1%. The full mesh's density of states is within 3% of the converged one. The phonons' own mesh wasn't refined."]}, "run_times": {"this_property": ["PBEsol single point, 2 runs (13 atoms): 5 s (4×4×4 k-mesh) and 5 s (8×8×8 k-mesh) on 4 vCPUs.", "PBEsol relaxation (13 atoms, 6×6×6 k-mesh, 4 steps): 5 s on 4 vCPUs (Intel Xeon 6975P-C).", "PBEsol+SOC DFPT electron–phonon coupling with its ground state, Boltzmann resistivity and Eliashberg equations (13 atoms, 6×6×6 k-mesh, 2×2×2 q-mesh, 14×14×14 fine k- and q-mesh): 35 min on 60 vCPUs (Intel Xeon).", "Together these used 35 vCPU-hours."]}}